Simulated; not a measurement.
{"formula": "LaMg2In", "space_group": "F-43m", "property": "orbital make-up of the electronic states", "method": {"name": "r²SCAN, with Löwdin's projections of the states", "program": "our DFT code", "known_error": "In our tests on 61 crystals, our DFT code and VASP agreed within 0.05 eV on a centre and 1 point on a share nine times in ten, but another choice of orbitals often changes a share by 10 to 60% of itself, and typically moves a centre by 0.1 eV, or by 0.3 for an early metal's d and 0.7 for a metal's p."}, "notes": ["Our DFT code projects the states on free atoms' orbitals, made orthogonal by Löwdin's method, and our own script averages over energy, so counts and shares are approximate.", "A shell's centre is the mean energy of the middle 80% of its filled states, over all its element's atoms, and its marks are the means around their 10% and 90% points. Its count includes its share of the bonds, so a formally empty shell has one too.", "Energies are from the Fermi level, and states are counted down to −12 eV, or −17 for La 5d, In 5s and In 5p. A shell may have gaps between its marks, so its centre is a mean and needn't be a level. Weight in a distant band can pull a mark far out, and the centre too.", "Densities of states are of both spins, and are converged to about 5%, except beside narrow peaks and in dips. Those at the Fermi level are averaged over about 0.1 eV, so beside a steep edge they take in its tail.", "The rest of the states lies in shells that aren't named, such as most elements' outer s, or in no orbital, as between the atoms. Most metals' empty p shells aren't projected on, so their neighbours' counts and shares take in part of that weight.", "The d shell of La is wide enough to take in part of the neighbours' states, so its weight in the filled states and at the Fermi level can be too high.", "The f shell of La is empty in the free atom, so its count is mixed in from other states, and its weight in the filled states and at the Fermi level depends much on the projection.", "These states are calculated without spin–orbit coupling, which would split In 5p."], "values": {"filled_shells": {"La 5d": {"electrons_per_atom": 3.0, "centre_eV": -2.11, "lower_mark_eV": -4.7, "upper_mark_eV": -0.5}, "La 4f": {"electrons_per_atom": 0.2, "centre_eV": -0.99, "lower_mark_eV": -2.6, "upper_mark_eV": -0.1}, "In 5s": {"electrons_per_atom": 1.3, "centre_eV": -5.86, "lower_mark_eV": -6.8, "upper_mark_eV": -3.6}, "In 5p": {"electrons_per_atom": 2.8, "centre_eV": -2.23, "lower_mark_eV": -4.1, "upper_mark_eV": -0.8}}, "states_at_the_fermi_level_per_eV_per_atom": 0.33, "mean_states_per_eV_per_atom_in_ranges_from_the_fermi_level": {"−1.5 to 0 eV": 0.35, "−0.3 to 0 eV": 0.25, "0 to 0.3 eV": 0.4, "0 to 1.5 eV": 0.86}, "shares_at_the_fermi_level_percent": {"La 5d": 34, "La 4f": 12, "In 5p": 12, "In 5s": 6, "the rest": 36}, "states_at_the_fermi_level_per_eV_per_atom_of_its_element": {"La 5d": 0.45, "La 4f": 0.16, "In 5s": 0.079, "In 5p": 0.15}}, "structure": {"cell": {"a": 7.486}, "sites": [["La", "4a", 0, 0, 0], ["Mg", "4b", 0.5, 0.5, 0.5], ["Mg", "4c", 0.25, 0.25, 0.25], ["In", "4d", 0.75, 0.75, 0.75]], "relaxed_in": "r²SCAN", "starting_structure": "a calculated one from the Alexandria database"}, "ground_state": {"method": "r²SCAN", "program": "our DFT code", "energy_above_hull_meV_per_atom": 82, "magnetic_order": "none"}, "notes_on_the_results": {"notes": ["Within 1.5 eV of the Fermi level the density of states, per eV and atom and averaged over about 0.1 eV, is highest (1.98) at +1.45 eV. Within 1.5 eV of the Fermi level it is lowest (0.24) at −0.15 eV."]}, "run_times": {"this_property": ["Our DFT code, r²SCAN single point with density of states (4 atoms, 8×8×8 k-mesh, 15×15×15 k-mesh for the density of states): 18 s on 4 vCPUs (AMD EPYC)."]}}